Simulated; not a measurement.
{"formula": "Ca3Cr2Si3O12", "space_group": "Ia-3d", "property": "effective masses", "method": {"name": "r²SCAN+U without spin–orbit coupling or phonons, as the bare bands' conductivity masses, averaged over each edge's carriers at 300 K", "program": "The DFT code and BoltzTraP2 26.3.1"}, "notes": ["The distance to the next band is the least at one k-point, among the states within 0.1 eV of the edge.", "The moments are held in their order, which a real crystal may have lost at 300 K. Another order, even of nearly the same energy, can halve or double a heavy mass.", "These masses can depend strongly on the U, and with the same U two codes differed by a quarter in one of our tests. Real carriers in such a crystal may hop as small polarons, which are left out.", "The remaining notes are on the crystal's structure and ground state.", "In our tests on oxides, the gap in r²SCAN with a U missed measured ones by 0.5 eV on average, and was about as often too wide as too narrow.", "r²SCAN+U can choose the wrong magnetic order, or give one to a crystal that really has none."], "caution": "Some of these results are doubtful; see the notes after them.", "structure": {"cell": {"a": 12.008}, "sites": [["Ca", "24c", 0.125, 0, 0.25], ["Cr", "16a", 0, 0, 0], ["Si", "24d", 0.375, 0, 0.25], ["O", "96h", 0.0392, 0.0479, 0.6545]], "relaxed_in": "r²SCAN+U (U = 1 eV on Cr)", "starting_structure": "a measured one from the Crystallography Open Database"}, "values": {"electron_mass_mₑ": 29, "electron_density_of_states_mass_mₑ": 29, "effective_density_of_conduction_states_at_300_K_per_cm3": 3.9e+21, "conduction_bottom_at": "H", "distance_to_the_next_conduction_band_of_its_spin_eV": 0.0, "hole_mass_mₑ": 8.2, "hole_density_of_states_mass_mₑ": 10, "effective_density_of_valence_states_at_300_K_per_cm3": 8e+20, "valence_top_at": "H", "distance_to_the_next_valence_band_of_its_spin_eV": 0.0}, "ground_state": {"method": "r²SCAN+U", "program": "dft", "energy_above_hull_meV_per_atom": 0, "magnetic_order": "antiferromagnetic"}, "notes_on_the_results": {"notes": ["Three bands of one spin meet at the conduction bottom.", "Two bands of one spin meet at the valence top."], "on_the_method": {"known_error": "We have no test on magnets or on bands as narrow as its electrons' and holes', whose masses depend strongly on the functional and the U, and whose real carriers often hop as small polarons."}}, "run_times": {"this_property": ["r²SCAN+U single point with band energies, 9 runs (80 atoms, 4×4×4 k-mesh, spin-polarised): from 41 s (bands at 1 k-point) to 7.5 min (bands at 160 k-points) on 16 vCPUs (AMD EPYC), summing to 37 min.", "BoltzTraP2, band interpolation and Boltzmann transport (80 atoms, 40 bands, 166 irreducible k-points): 12 s on 4 vCPUs (AMD EPYC).", "Together these used 9.8 vCPU-hours."]}}